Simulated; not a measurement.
{"formula": "Ca2Zn6Ge3", "space_group": "P-62m", "property": "phonon-limited electrical resistivity", "method": {"name": "Harmonic phonons and their coupling to the electrons by linear response in r²SCAN, without spin–orbit coupling, and then the Boltzmann equation, whose result our own script scales to the converged plasma energy", "program": "dft", "known_error": "In our tests it gave 0.35 to 1.6 times the measured resistivities of 37 compounds, and typically 0.85 times."}, "notes": ["The mesh of phonons stands for a supercell 12 Å wide. The electrons' smearing of 0.4 eV, with which the phonons were calculated, can hide a weak charge-density wave. For the sums over the Fermi surface, the phonons and their coupling were interpolated onto a much denser mesh.", "The resistivity that is given without an axis is the inverse of the conductivity's mean over directions, the mean free path is a mean too, and the plasma energy a root mean square.", "In our tests on 20 superconductors, λ in r²SCAN was typically 1.5 times the value inferred from experiment."], "caution": "Some of these results are doubtful; see the notes after them.", "values": {"resistivity_300K_microohm_cm": 57, "resistivity_by_axis_300K_microohm_cm": {"a": 110, "c": 30}, "resistivity_rise_300K_percent_per_K": 0.35, "resistivity_77K_microohm_cm": 11, "resistivity_of_8nm_wire_along_best_of_three_axes_300K_microohm_cm": 42, "current_weighted_mean_free_path_300K_nm": 6.0, "drude_lifetime_300K_fs": 9.0, "electronic_thermal_conductivity_by_wiedemann_franz_300K_W_per_m_K": 13, "plasma_energy_eV": 3.1, "plasma_energy_by_axis_eV": {"a": 2.1, "c": 4.4}, "root_mean_square_fermi_speed_1e6_m_per_s": 0.6, "states_of_both_spins_at_fermi_level_per_eV_per_atom": 0.19, "electron_phonon_coupling_lambda": 0.44, "transport_electron_phonon_coupling": 0.48, "phonon_energy_below_which_half_of_the_transport_coupling_lies_meV": 10, "phonon_energy_below_which_half_of_the_resistivity_at_77K_lies_meV": 9.3}, "structure": {"cell": {"a": 7.558, "c": 4.143}, "sites": [["Ca", "2c", "1/3", "2/3", 0], ["Zn", "3f", 0.1894, 0, 0], ["Zn", "3g", 0.7041, 0, 0.5], ["Ge", "3g", 0.3701, 0, 0.5]], "relaxed_in": "r²SCAN", "starting_structure": "a calculated one, made by putting other elements into a structure from the Materials Project or the Crystallography Open Database and relaxing it with the learned potential PET-OMat"}, "ground_state": {"method": "r²SCAN", "program": "dft", "energy_above_hull_meV_per_atom": 0, "magnetic_order": "none"}, "notes_on_the_results": {"notes": ["In μΩ cm, the resistivity is 1207 times the transport coupling, λ_tr, over the square of the plasma energy in eV, times 0.97 for how fully 300 K excites the phonons, and times 0.96 for the rest: the current favours the states that scatter least, and the bands change within kT of the Fermi level. The rise with temperature and the value at 77 K are by Ziman's formula, which at 77 K lay 10 to 80% above the full Boltzmann equation in our tests.", "The wire is a square one along c, the best of three directions at right angles, whose walls scatter every electron diffusely. Wires in other directions may differ: in our two tests on cubic metals, they gave up to 7% more in NiAl, and about twice as much in ReO₃.", "The mean free path isn't scaled to the converged plasma energy, and its convergence with the mesh for the Fermi surface wasn't checked. With an eighth of the points on the mesh for the Fermi surface, the resistivity comes out 2% lower, and changes by up to 2% along single directions, and the wire's differs by 2%. The full mesh's density of states is within 3% of the converged one. The phonons' own mesh wasn't refined. At q = (0, 0, 0.5) and q = (0.5, 0, 0.5) in the reciprocal axes of the cell that is given, where a distortion would double the primitive cell, the phonons are merely interpolated, so an instability there could be missed."]}, "run_times": {"this_property": ["r²SCAN single point, 2 runs (11 atoms): 8 s (54 k-points) and 34 s (588 k-points) on 4 vCPUs (Intel Xeon).", "r²SCAN relaxation (11 atoms, 225 k-points, 2 steps): 13 s on 16 vCPUs (Intel Xeon).", "r²SCAN DFPT electron–phonon coupling with its ground state, Boltzmann resistivity and Eliashberg equations (11 atoms, 324 k-points, 12-point q-mesh, 6,144-point fine k- and q-mesh): 14 min on 60 vCPUs (Intel Xeon).", "Together these used 14 vCPU-hours."]}}